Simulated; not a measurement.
{"formula": "TaNbB4", "space_group": "Immm", "property": "electric field gradients and quadrupole couplings", "method": {"name": "r²SCAN", "program": "dft", "known_error": "In our tests on 74 crystals, 83 quadrupole couplings of various elements lay typically 10% from the measured ones, and within 25% four times in five, though small ones can be far off."}, "notes": ["The gradients are for atoms at rest. Vzz is the tensor's principal value of largest size. A coupling is the size of eQVzz/h, for the isotope's tabulated quadrupole moment Q (Stone, IAEA, INDC(NDS)-0833, 2021).", "Spin–orbit coupling is left out, which can move the gradients at and beside Ta. In our tests it moved some heavy elements' by next to nothing, and Bi's in Bi₂Se₃ by over half."], "caution": "Some of these results are doubtful; see the notes after them.", "structure": {"cell": {"a": 3.097, "b": 5.363, "c": 6.627}, "sites": [["Ta", "2a", 0, 0, 0], ["Nb", "2c", 0.5, 0.5, 0], ["B", "8l", 0, 0.3333, 0.2503]], "relaxed_in": "r²SCAN", "starting_structure": "a calculated one from the Alexandria database"}, "values": {"sites": {"Ta": {"Vzz_1e21_V_per_m2": 9.99, "asymmetry": 0.02, "isotope": "181Ta", "quadrupole_coupling_size_MHz": 766, "highest_NQR_line_MHz": 164}, "Nb": {"Vzz_1e21_V_per_m2": 4.45, "asymmetry": 0.04, "isotope": "93Nb", "quadrupole_coupling_size_MHz": 34.4, "highest_NQR_line_MHz": 5.74}, "B": {"Vzz_1e21_V_per_m2": 0.05, "asymmetry": 0.07, "Vzz_axis": "along c", "isotope": "11B", "quadrupole_coupling_size_MHz": 0.049, "highest_NQR_line_MHz": 0.024}}}, "ground_state": {"method": "r²SCAN", "program": "dft", "energy_above_hull_meV_per_atom": 32, "magnetic_order": "none"}, "notes_on_the_results": {"notes": ["Among the atoms of B, Vzz lies along 2 different directions.", "By Löwdin's projections, B's p orbital along the axis of Vzz holds 0.91 electrons, and the two across it 0.85 each on average. These counts move charge from anions to cations, so they compare only between sites with like neighbours, and to about 0.03 electron. In our tests an imbalance of under 0.2 electron followed the gradient poorly.", "At Ta and Nb, a coarser mesh of k-points may change the gradient by up to a quarter, or by 0.04 × 10²¹ V/m² where it is small."]}, "run_times": {"this_property": ["r²SCAN single point with electric field gradients (6 atoms, 7,776 k-points): 10 s on 16 vCPUs (AMD EPYC).", "r²SCAN single point with electric field gradients (6 atoms, 3,600 k-points): 27 s on 4 vCPUs (AMD EPYC).", "r²SCAN single point (6 atoms, 1,728 k-points): 12 s on 4 vCPUs (AMD EPYC).", "Together these used 5.3 vCPU-minutes."]}}